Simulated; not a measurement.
{"material": "P-3m1 La₂O₃(0001) on Im-3m Ta(111)", "what": "A dielectric film's permittivity, and the inverse capacitance of its ideal interface, calculated in r²SCAN+rVV10", "check_against_measurements": "The interface capacitance from this method failed its check against measurements, so it is only an ideal, abrupt interface's and shouldn't be taken for a real device's. On six measured capacitors it did worse than guessing, being about 60 m²/F too low for two of amorphous Al₂O₃, for which sapphire stood in, and from 7 too low to 9 too high for the others. The permittivities were far better than guessing, but also missed the bars that were set beforehand: the static one through a few crystals with soft modes, and the electronic one narrowly.", "cell": {"method": "Both lattices are from r²SCAN+rVV10 in VASP, and the electrode is strained to fit the film. This is the pair's smallest fit, whose faces needn't be those that would grow. The learned potential PET-MAD, with D3's dispersion, relaxed 32 placings and chose the endings and how the two lie. r²SCAN+rVV10 in our DFT code then relaxed the stack to 0.01 eV/Å, within any symmetry that it nearly had, and with the electrode's last 3 Å held where that potential left it. The DFT runs have no spin. It wasn't searched for unstable modes, and nothing tests whether the two would react.", "film": {"bulk_lattice_lengths_A": [3.924, 3.924, 6.077], "atoms": 80, "thickness_between_outer_atoms_A": 22.6, "plane_at_the_interface_before_relaxing": "4 O"}, "electrode": {"bulk_lattice_lengths_A": [3.294, 3.294, 3.294], "atoms": 30, "thickness_between_outer_atoms_A": 8.4, "plane_at_the_interface_before_relaxing": "3 Ta", "strain_in_the_plane": "−2.7% and −2.7%"}, "shortest_distance_across": "2.04 Å, from the electrode's Ta to the film's O"}, "definitions": "The permittivity is along the film's normal. For a film of thickness t, 1/C per area is t/(ε ε₀) plus this one interface's inverse capacitance, and a capacitor's other interface adds its own. t counts from where the film would begin if all its atoms had the density of its middle, and each Å by which that plane is moved into the film adds 11.29/ε m²/F. A negative value only means that the film acts thinner than t. The added oxide thickness is the same quantity in Å of SiO₂. The electrode's imperfect screening is included. A small part of that, the Fermi level's rise within its bands, was worked out from its levels outside the program. Here t counts from 1.07 Å above the electrode's highest atom. Our DFT code's own output counts t from the input's dielectric_boundary, midway between the two sides, and lacks that small part, so it prints another value.", "with_relaxed_ions": {"method": "r²SCAN+rVV10, on 4×4 k-points with 0.15 eV of Gaussian smearing. A charged sheet over the film draws in 3×10¹² electrons per cm², and the values come from a straight line through the potential's change in the film. The ions relax in its field, at 0 K, with the film free along its normal and in shear but clamped in its plane. Constant forces cancel those that the first relaxation left.", "program": "Our DFT code (PAW, 500 eV)", "known_error": "The permittivity was a median of 4% from measurements at room temperature, on 39 crystals, but four of the five measured above 30 came out 18 to 110% too high. The inverse capacitance failed its check, and in trials on about 40 stacks a thicker film, a tighter relaxation or an electrode's finer k-mesh moved it by up to 0.8 m²/F, but for one that then fell into another structure.", "warnings": ["Some of these results are doubtful; see the notes after them."], "errors_from_the_lines_bend_and_any_leak_alone": {"permittivity": 0.3, "inverse_capacitance_m2_per_F": 0.08}, "static_permittivity": 25.1, "inverse_interface_capacitance_m2_per_F": -0.4, "added_oxide_thickness_A": -0.1, "notes_on_the_results": {"warnings": ["The gate stack's results may be inaccurate because the permittivity varies by 1.4% near the middle of the film. Use a thicker film of one material."]}}, "with_frozen_ions": {"method": "r²SCAN+rVV10, on 4×4 k-points with 0.15 eV of Gaussian smearing. A charged sheet over the film draws in 3×10¹² electrons per cm², and the values come from a straight line through the potential's change in the film. The ions are frozen.", "program": "Our DFT code (PAW, 500 eV)", "known_error": "The permittivity was 5% too high on average, against 36 measured crystals. This inverse capacitance wasn't compared with measurements. A k-mesh twice as fine moved it by up to 0.3 m²/F on ten electrodes. VASP repeated it within 0.5 on five of the six stacks that had a value in both codes.", "errors_from_the_lines_bend_and_any_leak_alone": {"permittivity": 0.01, "inverse_capacitance_m2_per_F": 0.1}, "electronic_permittivity": 4.42, "inverse_interface_capacitance_m2_per_F": -2.3, "added_oxide_thickness_A": -0.8}, "bulk_crystal": {"method": "The dielectric response of the film's bulk crystal in r²SCAN+rVV10, along the film's normal, at 0 K and in a fixed cell", "program": "our DFT code", "known_error": "Against measurements, the electronic value was 5% too high on average (41 crystals). The static one was a median of 5% off (43), but up to 60% too high where a mode is soft, and over three times too high in rutile.", "pressure_at_this_lattice_GPa": 0.3, "static_permittivity": 24.9, "electronic_permittivity": 4.42}, "structure": {"about": "As relaxed above. The first 80 atoms are the film's.", "cell_in_the_plane_A": [[7.848, 0.0], [-3.924, 6.797]], "symbols": "O La O La O O La O La O O La O La O O La O La O O La O La O O La O La O O La O La O O La O La O O La O La O O La O La O O La O La O O La O La O O La O La O O La O La O O La O La O O La O La O Ta Ta Ta Ta Ta Ta Ta Ta Ta Ta Ta Ta Ta Ta Ta Ta Ta Ta Ta Ta Ta Ta Ta Ta Ta Ta Ta Ta Ta Ta", "positions_A": "0.00 2.27 38.85; 1.96 1.13 38.24; 0.00 0.00 36.74; 0.00 2.27 35.26; 1.96 1.13 34.60; 0.00 2.27 32.82; 1.96 1.13 32.15; 0.00 0.00 30.66; 0.00 2.27 29.17; 1.96 1.13 28.51; 0.00 2.27 26.72; 1.96 1.13 26.07; 0.00 -0.01 24.57; 0.00 2.27 23.09; 1.96 1.13 22.43; 0.00 2.27 20.64; 1.96 1.12 19.99; 7.67 0.03 18.52; 0.00 2.27 17.08; 1.66 0.83 16.35; -1.96 5.66 38.85; 0.00 4.53 38.24; -1.96 3.40 36.74; -1.96 5.66 35.26; 0.00 4.53 34.60; -1.96 5.66 32.81; 0.00 4.53 32.15; -1.96 3.40 30.66; -1.96 5.67 29.17; 0.00 4.53 28.51; -1.96 5.66 26.73; 0.00 4.54 26.07; -1.97 3.40 24.57; -1.97 5.66 23.08; 0.00 4.53 22.43; -1.96 5.66 20.65; 0.01 4.54 19.99; -1.85 3.54 18.52; -1.74 5.38 16.86; 0.41 4.42 16.35; 3.92 2.27 38.85; 5.88 1.13 38.24; 3.92 0.00 36.74; 3.92 2.27 35.26; 5.88 1.13 34.60; 3.92 2.27 32.81; 5.89 1.13 32.15; 3.92 0.00 30.66; 3.92 2.27 29.17; 5.88 1.13 28.51; 3.92 2.27 26.73; 5.88 1.13 26.07; 3.92 0.00 24.59; 3.92 2.27 23.08; 5.89 1.13 22.43; 3.92 2.26 20.65; 5.88 1.14 19.99; 3.92 0.00 18.35; 3.56 2.22 16.86; 5.77 1.54 16.35; 1.96 5.66 38.85; 3.92 4.53 38.24; 1.96 3.40 36.74; 1.96 5.66 35.26; 3.92 4.53 34.60; 1.96 5.66 32.81; 3.92 4.53 32.15; 1.96 3.40 30.66; 1.96 5.67 29.17; 3.92 4.53 28.52; 1.96 5.66 26.73; 3.92 4.53 26.07; 1.97 3.40 24.57; 1.97 5.66 23.08; 3.92 4.53 22.40; 1.96 5.67 20.65; 3.92 4.53 19.94; 2.03 3.23 18.52; 2.10 6.00 16.86; 3.92 4.53 16.21; 5.23 2.27 6.00; 6.54 0.00 6.81; 3.92 4.53 7.58; 1.31 0.00 8.71; 2.62 6.77 9.65; 3.92 4.53 10.66; 1.33 0.03 11.57; 2.65 6.67 12.69; 3.92 4.53 14.11; 1.43 0.37 14.38; 1.31 4.53 6.00; 2.61 2.27 6.81; 3.92 0.00 7.58; 5.23 2.27 8.71; 2.64 2.28 9.65; 3.92 0.00 10.56; 5.24 2.23 11.57; 2.70 2.36 12.69; 0.00 6.80 13.45; 5.49 1.98 14.38; 1.31 0.00 6.00; -1.31 4.53 6.81; 0.00 2.27 7.58; 1.31 4.53 8.71; -1.33 4.54 9.65; 0.00 2.27 10.52; 1.27 4.54 11.57; -1.44 4.56 12.69; 0.00 2.27 13.27; 0.93 4.45 14.38"}, "run_times": ["structure search with the learned potential PET-MAD and D3 (110 atoms): 191 s on 16 vCPUs (AMD EPYC).", "r²SCAN+rVV10 relaxation of the stack in our DFT code (110 atoms): 371 s on 16 vCPUs (AMD EPYC).", "r²SCAN+rVV10 gating of the stack with frozen ions in our DFT code (110 atoms): 537 s on 16 vCPUs (AMD EPYC).", "r²SCAN+rVV10 gating of the stack with relaxed ions in our DFT code (110 atoms): 747 s on 32 vCPUs (AMD EPYC).", "r²SCAN+rVV10 dielectric response of the bulk crystal in our DFT code (5 atoms): 27 s on 16 vCPUs (AMD EPYC)."]}